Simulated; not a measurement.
{"formula": "CrAg8", "space_group": "I4/mmm", "property": "magnetocrystalline anisotropy and orbital moments", "method": {"name": "r²SCAN with spin–orbit coupling, in the projected form, by second variation, summed by tetrahedra", "program": "dft", "known_error": "On 20 ferromagnetic metals in our tests, given their measured structures and orders, it had the measured easy direction for 16 and the anisotropy constant within a factor of two for 10, but another order can reverse its sign. r²SCAN has no unique form for spins that can tilt. On 60 random magnets with small cells, in the DFT code but with smearing, older PAW data and coarser k-meshes, the spin–orbit part in its multicollinear form, which we trust less, differed from the projected form's by a median of 21%, and had the other sign for 6. In the projected form, second variation came within 10% of self-consistent runs for 56 of the 58 of those that had both."}, "notes": ["The anisotropy is for 0 K, and includes the dipolar energy. We haven't tested the orbital moments against measurements.", "An element's sites are numbered as they come in the structure.", "The remaining notes are on the crystal's structure and ground state.", "r²SCAN puts the magnetic metals Cr, Fe and Co too low in energy beside many of their compounds, so one that has been made can seem unstable, most of all where that element is among its competing phases.", "r²SCAN can give a metal moments that are too large, or that the real one lacks, and can choose the wrong order."], "caution": "Some of these results are doubtful; see the notes after them.", "values": {"anisotropy_constant_MJ_per_m3": -0.0005, "anisotropy_energy_meV_per_magnetic_atom": -0.0005, "easy_plane_at_right_angles_to": "c", "direction_is_clear_of_the_k_point_error": false, "spin_magnetisation_T": 0.34, "orbital_moments_μB": {"spins along c": {"Cr": -0.017, "Ag1": 0.002}, "spins along a": {"Cr": -0.018, "Ag1": 0.001}}}, "structure": {"cell": {"a": 8.701, "c": 4.094}, "sites": [["Cr", "2a", 0, 0, 0], ["Ag", "8h", 0.3341, 0.3341, 0], ["Ag", "8i", 0.3325, 0, 0]], "relaxed_in": "r²SCAN", "starting_structure": "a calculated one from the Alexandria database"}, "ground_state": {"method": "r²SCAN", "program": "dft", "energy_above_hull_meV_per_atom": 74, "magnetic_order": "ferromagnetic"}, "notes_on_the_results": {"notes": ["Spin–orbit coupling is added to the collinear state by second variation. In r²SCAN the spin moments within atomic spheres are Cr 3.99 μB.", "The spins come out lying in the plane at right angles to c. Along c they cost 0.0005 meV per magnetic atom more, so K = −0.0005 MJ/m³, to within about 0.0032 from the k-points and how they are summed. K is too near its error, so which direction is easier isn't settled.", "In meV per magnetic atom, the energy along a less that along c is made of −0.0348 from spin–orbit coupling in second variation with smearing, +0.0026 from removing the smearing and +0.0317 from the dipolar fields between the atoms (without a sample's shape). Half the change in each element's spin–orbit energy is Cr −0.0084, Ag −0.0263. That splits what two elements cause together equally between them, and would add up to the first part if second order were exact.", "Orbital moments are means over a site's atoms, projected on orthogonalised (Löwdin) atomic orbitals, in second variation, and positive where parallel to the atom's spin.", "The anisotropy field 2|K|/M would be 0.0038 T, but no field, magnetic hardness or energy product is given as a value, since K's sign isn't settled.", "The dipolar part is summed over the spin density of the run without spin–orbit coupling. It leaves out each atom's field on itself, taking an atom to be all the points that lie nearest to it. With touching spheres as the atoms, it would be +0.0308 meV per magnetic atom, in place of +0.0317.", "In its projected form, r²SCAN sees the spin density only along the direction that is being tested, so a tilt of the spins away from that direction has no exchange field.", "The finest k-mesh has 2,880 points. The directions' energies are summed on it by tetrahedra, which have no smearing but converge more slowly with the k-mesh. The density, the spin and orbital moments and the elements' shares have a Gaussian smearing of 0.1 eV. The PAW data and the cutoff, of 528 eV, are the defaults of the DFT code."]}, "run_times": {"this_property": ["r²SCAN single point (9 atoms, 360 k-points, spin-polarised): 31 s on 4 vCPUs (Intel Xeon).", "NumPy and SciPy, dipolar sum over the spin density: 7 s on 4 vCPUs (Intel Xeon).", "r²SCAN single point with force-theorem magnetic anisotropy, continued from the converged state (9 atoms, 360 k-points, 2,880-point k-mesh for the non-self-consistent bands, spin-polarised): 5.1 min on 4 vCPUs (Intel Xeon).", "Together these used 23 vCPU-minutes."]}}